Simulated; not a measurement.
{"formula": "NaBa3TaO6", "space_group": "R-3c", "property": "point defect", "of": {"defect": "interstitial H"}, "method": {"name": "HSE06 supercell at one k-point, with the atoms held where r²SCAN left them after a search in PBEsol, and corrected for its size", "program": "VASP 6.6.1, with our DFT code for the band gap and the permittivities, and pydefect 0.10.1 for the correction", "known_error": "Hydrogen's levels were 0.09 eV from measured ones on average in eight semiconductors, though in wide gaps it came out deep where a shallow state is also seen."}, "notes": ["Charges from +1 to −1 were calculated, in a supercell of 66 atoms whose images lie 10.3 Å apart. There, at one mean-value k-point, away from Γ, VASP relaxed ten defect structures with PBEsol, and then, with r²SCAN, the best at each charge that the defect held. A relaxation stops, often at its first step in the second functional, once it is predicted to gain under 4 meV more in the first or 8 meV in the second, and that gain is counted. One that runs out of steps may have up to 50 meV left. The size correction (after Kumagai and Oba) uses a static permittivity of 15 to 22 by axis.", "VASP then ran HSE06 on four of the defect's structures and on the perfect cell, with the atoms held. Those are the states that were stable in r²SCAN or might become so, and the hybrid hasn't tested any other charge. The valence-band top is the perfect cell's highest level, moved by r²SCAN's step from its k-point to the true top, and the gap of 4.9 eV is HSE06's by our DFT code. These values leave out spin–orbit coupling, which hardly changes the ground state's gap.", "Only its likeliest places were calculated, so a lower one may have been missed. Only the nearest neighbours are listed, so longer bonds may be left out.", "In such a compound of Ta, HSE06's gap may be too wide as well as too narrow, and the levels' depths err with it.", "The remaining notes are on the crystal's structure and ground state.", "In a wide-gap oxide of Ti, V, Nb, Ta, Mo or W, the gap in r²SCAN is typically 0 to 15% below the measured edge of absorption, by our tests."], "structure": {"cell": {"a": 10.296, "c": 11.936}, "sites": [["Na", "6a", 0, 0, 0.25], ["Ba", "18e", 0.3513, 0, 0.25], ["Ta", "6b", 0, 0, 0], ["O", "36f", 0.0202, 0.1683, 0.4021]], "relaxed_in": "r²SCAN", "starting_structure": "a calculated one from the Materials Project"}, "values": {"host_band_gap_eV": 4.92, "stable_charges": [1, -1], "transition_levels": [{"charges": "+1/-1", "above_valence_band_eV": 3.36, "below_conduction_band_eV": 1.56}]}, "ground_state": {"method": "r²SCAN", "program": "our DFT code", "energy_above_hull_meV_per_atom": 0, "magnetic_order": "none"}, "notes_on_the_results": {"notes": ["As the Fermi level rises through the gap, the defect's charge goes from +1 to −1. (+1/−1) lies 3.36 eV above the valence-band top and 1.56 eV below the conduction-band bottom. It takes more than one electron at once (negative U), and there the charge 0 lies 1.12 eV higher.", "Counting from the valence-band top, the study from r²SCAN's energies, in the same gap, has (+1/−1) at 3.26 eV.", "At a charge of +1, it has 1 O at 0.98 Å. At a charge of −1, it has 1 Na at 2.06 Å and 3 Ba at 2.36 to 2.88 Å."]}, "run_times": {"this_property": ["Our DFT code, r²SCAN single point (22 atoms, 32 k-points): 14 s on 4 vCPUs (Intel Xeon).", "Our DFT code, HSE06 single point with band energies (22 atoms, 3×3×3 k-mesh, bands at 1 k-point): 92 s on 16 vCPUs (Intel Xeon).", "Our DFT code, r²SCAN single point with band energies (22 atoms, 54 k-points, bands at 4 k-points): 16 s on 4 vCPUs (Intel Xeon).", "Our DFT code, r²SCAN DFPT Γ-point phonons, permittivity and Born charges with their ground state (22 atoms, 32 k-points, further k-points of its own for the field's response): 48 s on 16 vCPUs (AMD EPYC).", "pydefect, finite-size charge corrections, 17 runs: 2 to 3 s each on 4 vCPUs, summing to 40 s.", "Its runs, timed or not, include those on the perfect crystal, and the semilocal search for the defect's structures."]}}